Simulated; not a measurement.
{"formula": "NiTe2", "space_group": "P-3m1", "property": "surface energy and work function", "of": {"face": "(1 0 -1 0)", "termination": "Te, with Ni at 1.11 Å beneath it as cut"}, "method": {"name": "r²SCAN+rVV10 on a slab", "program": "dft", "known_error": "In our r²SCAN tests, work functions were 0.2 eV too low on average and up to 0.7 (37 faces of 16 crystals), and five elements' mean surface energies within 21% of measurement; compounds' are untested."}, "notes": ["The slab has no spin, so any moment that Ni would take up at the face is left out.", "The surface stress is rough: in our test on one face of a metal, it went from 0.8 to 1.9 N/m with the mesh and the thickness.", "Layers, chains or molecules can stay where the learned potential left them, with forces under the limit, so the outer atoms' moves are unsure.", "The cut breaks 9.8 Ni–Te (2.58 Å) bonds per nm², for the two new faces together.", "The slab is bare and stoichiometric. A learned potential (PET-OMat) chose its cut and starting positions, from which r²SCAN+rVV10 relaxed it. A reconstruction may have been missed, and no other thickness was tried.", "The values leave out spin–orbit coupling."], "values": {"surface_energy_J_per_m2": 0.7, "work_function_eV": 5.01, "tensile_surface_stress_averaged_over_directions_N_per_m": 0.7, "outer_atoms_move_out_from_slab_middle_A": {"Te": -0.14}}, "measured": ["The measured work function is 4.5 ± 0.1 eV, on the (0001) face (assessed by Chiang et al., arXiv:2609.28268, 2026).", "A measured value depends on the face, and on how clean and flat the surface was.", "Measured on NiTe2 (P-3m1): work function 4.5 eV (single crystal, (0001) face, 300 K, low-energy cutoff in two-photon photoemission)."], "structure": {"cell": {"a": 3.85, "c": 5.288}, "sites": [["Ni", "1a", 0, 0, 0], ["Te", "2d", "1/3", "2/3", 0.2459]], "relaxed_in": "r²SCAN+rVV10", "starting_structure": "a measured one from the Crystallography Open Database", "slab": {"atoms": 15, "thickness_A": 16.7, "surface_cell": {"a": 3.85, "b": 5.29, "gamma": 90.0}}}, "ground_state": {"method": "r²SCAN+rVV10", "program": "dft", "energy_above_hull_meV_per_atom": 0, "magnetic_order": "none"}, "run_times": {"this_property": ["The learned potential PET-OMat, first guess at the structure, which DFT may not use (3 atoms): 9 s on 4 vCPUs (AMD EPYC).", "The learned potential PET-OMat, screening and relaxations of candidate slabs, 3 runs (at most 112 atoms): from 25 s (1 face) to 74 s (12 faces) on 16 vCPUs, summing to 2.1 min.", "r²SCAN+rVV10 relaxation in a fixed cell (9 atoms, 100 k-points, cell with vacuum, 4 steps): 10 s on 4 vCPUs (AMD EPYC 9R45).", "r²SCAN+rVV10 relaxation in a fixed cell, 2 runs (cell with vacuum, 6 steps): 28 s (15 atoms, 70 k-points) and 53 s (18 atoms, 60 k-points) on 16 vCPUs (AMD EPYC).", "r²SCAN+rVV10 single point, 4 runs: from 10 s (3 atoms, 2,925 k-points) to 51 s (3 atoms, 3,300 k-points) on 4 vCPUs, summing to 2.2 min.", "r²SCAN+rVV10 single point, 2 runs (cell with vacuum): 27 s (15 atoms, 165 k-points) and 47 s (18 atoms, 135 k-points) on 16 vCPUs (AMD EPYC).", "Together these used 85 vCPU-minutes.", "These runs were for 3 cuts of its faces together."]}}